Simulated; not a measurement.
{"title": "an adsorbed NbBr₄ taking Br from the terrace, and leaving as NbBr₅, on Nb(110) with 4 Br on the cell's terrace", "sort": "a metal adatom's uptake of a ligand, and its desorption", "process": "chemical etching, by neutral molecules or atoms in a vacuum, with no ions, light or solvent", "equation": "*NbBr₄ + *Br → NbBr₅(g)", "notation": "A star marks an atom or group that is bound to the metal, and (g) one molecule in the gas. The adatom is written with every ligand that touches it, whether or not that also touches the terrace.", "surface": "Nb(110), with one Nb adatom as *NbBr₄, and 4 further Br on the terrace in each cell (3.3 per nm²). A learned potential relaxed 240 arrangements, and DFT 3 of the lowest that have just those ligands on the adatom, a further Br near it and a whole terrace. The lowest that kept those ligands and the terrace in DFT is used, and another form may be lower.", "series": [{"series": "A metal's adatom takes a ligand from the terrace and desorbs (the element that it takes: Br; the atoms of that element that it already has: 4; its other ligands, which are O atoms: 0; the atoms of that element on the cell's terrace: 4)", "what_changes": "the metal and its face", "here": "Nb on Nb(110)"}, {"series": "A metal's adatom takes a ligand from the terrace and desorbs (the metal and its face: Nb on Nb(110); the atoms of that element that it already has: 4; its other ligands, which are O atoms: 0; the atoms of that element on the cell's terrace: 4)", "what_changes": "the element that it takes", "here": "Br"}, {"series": "A metal's adatom takes a ligand from the terrace and desorbs (the metal and its face: Nb on Nb(110); the element that it takes: Br; its other ligands, which are O atoms: 0; the atoms of that element on the cell's terrace: 4)", "what_changes": "the atoms of that element that it already has", "here": 4}, {"series": "A metal's adatom takes a ligand from the terrace and desorbs (the metal and its face: Nb on Nb(110); the element that it takes: Br; the atoms of that element that it already has: 4; its other ligands, which are O atoms: 0)", "what_changes": "the atoms of that element on the cell's terrace", "here": 4}], "method": {"slab": "The slab was cut from the bulk crystal, with 4 atomic layers. The lowest 2 are held at the bulk's places. For this record DFT relaxed all but the 32 held atoms of the slab's 73 (Nb₆₅Br₈), in a periodic cell of 11.41 by 11.41 Å at 109° (1.23 nm²) that is 22.5 Å high.", "dft": "Plane-wave PAW DFT, with a cutoff of 510 eV (around which the plane waves fade out), a 3×3 mesh of k-points centred on Γ, Gaussian smearing of 0.2 eV and a dipole correction. Each gas is one molecule in a box, at the same cutoff. Structures were converged on r²SCAN+rVV10's own forces, to 0.03 eV/Å unless a doubt says otherwise, by our optimiser, in which a learned potential only chooses the next point. Each energy is then a single point with a search for lower electronic states, magnetic ones included. The values in rev-vdW-DF2 and RPBE are such single points on r²SCAN+rVV10's structures, and not those methods' own minima or saddles. RPBE has no dispersion term, so can put a state that dispersion binds, as it does a large adsorbed molecule, far too high.", "search": "Paths were searched with the potential PET-MAD (PET-MAD-S 1.6, learned from r²SCAN without spin), with D3(BJ) added. From 4 choices of reacting atoms it relaxed 240 poses with the bonds half made, tried to climb from 0 of them to saddles, and drove the bonds from 78 other starts, and found 1 path. The choices were of these sorts: with Br pulled along the terrace; with Br pulled off the terrace. One of the lowest paths was then tried in DFT. A path, or another reaction altogether, may exist. Beside those counts, a second search from 20 new starts, with another learned potential, offered DFT no further path.", "zero_point_terms": "They are harmonic, from the vibrations of 9 atoms at and around the reacting bonds, with all the others held.", "warnings": "The optimiser's points go through the program's interface for dynamics, which can warn of a trajectory's energy whenever the search jumps to an unrelated structure. A real change of electronic state at a given structure shows against its single point, and is then listed as a doubt."}, "known_errors": ["This sort of step hasn't been checked against measurements. In a related check of 14 measured bonds of H, O, Cl and I atoms to metals, r²SCAN+rVV10 overbound by a mean 12% (28% in the four with a halogen), where RPBE erred by 5%.", "In 25 such steps whose site and path were searched again, from other seeds and harder, the barrier moved by a mean 0.09 eV (16%). It fell by 0.1 to 0.2 eV in four, and rose by 0.1 to 0.5 eV in six. ", "Energies are electronic ones, extrapolated to no smearing, with no zero-point, thermal or entropy terms and no spin–orbit coupling. They hold for this slab and coverage, and the slab's size wasn't varied for this case.", "The adatom stands for one that a step edge, an ion or earlier etching has supplied, and the cost of making it isn't included. Real metals often etch through a thicker reacted layer, or as dimers and trimers, which weren't calculated."], "doubts": ["Some of these results are doubtful; see the notes after them."], "reacting_bonds": {"mechanism_searched": "The adatom binds one more Br, which may also stay bound to the terrace. The path ends at the adsorbed NbBr₅, if that has a minimum, and the desorption is then given only as an energy.", "bonds_to_form": ["Nb65–Br71"], "bonds_free_to_break_or_stay": ["Nb57–Br71", "Nb58–Br71", "Nb62–Br71"]}, "outcome": "No path for this step was found, so the barrier is unknown. The search ended thus: “It reacted in another way first.” The product is the lowest that a separate search with the potential found, relaxed by DFT.", "values": [{"quantity": "barrier", "definition": "No path was found.", "eV": null}, {"quantity": "reaction energy", "definition": "The energy of the products apart less that of the surface before the step. It's negative where the step releases energy. The surface after is the lowest of 3 relaxed forms.", "eV": {"r²SCAN+rVV10": 7.95, "rev-vdW-DF2": 6.95, "RPBE": 4.24}, "agreement": "The slab's 2 methods with dispersion agree on the sign, and span 1.00 eV, or 13% of r²SCAN+rVV10's value. RPBE, without dispersion, has the same sign as r²SCAN+rVV10.", "zero_point_term_to_add_eV": {"r²SCAN+rVV10": -0.03}}, {"quantity": "reaction energy to the lowest adsorbed product found", "definition": "The energy of the lowest adsorbed product of a separate search, to which no path was calculated, less that of the surface before the step. In it the adatom is on 4 terrace atoms, and has Br at 2.57 Å (clear of the terrace), Br at 2.71 Å (on 3 terrace atoms), Br at 2.71 Å (on 3 terrace atoms), Br at 2.72 Å (on 3 terrace atoms) and Br at 2.72 Å (on 3 terrace atoms).", "eV": {"r²SCAN+rVV10": 0.85, "rev-vdW-DF2": 0.7, "RPBE": 0.35}, "agreement": "The slab's 2 methods with dispersion agree on the sign, and span 0.15 eV, or 18% of r²SCAN+rVV10's value. RPBE, without dispersion, has the same sign as r²SCAN+rVV10."}, {"quantity": "desorption energy from the lowest adsorbed product found", "definition": "The energy of the products apart less that of this adsorbed product. No barrier to it was searched for.", "eV": {"r²SCAN+rVV10": 7.1, "rev-vdW-DF2": 6.25, "RPBE": 3.89}, "agreement": "The slab's 2 methods with dispersion agree on the sign, and span 0.85 eV, or 12% of r²SCAN+rVV10's value. RPBE, without dispersion, has the same sign as r²SCAN+rVV10."}], "notes": ["In the surface after the step the other adsorbed Br atoms are in the lowest arrangement that was relaxed for this record, so the energies to the gas include their rearranging."], "states": {"about": "All of these are r²SCAN+rVV10's, unless a key names another method. An atom's number is its place in the cell, and a bonded neighbour is any atom within about 1.3 times the sum of the covalent radii, which at a saddle can be a mere contact. Energies count from the surface before the step, with any arriving gas far away. Where a molecule has no bound empty level, its LUMO is a state of its box. A d band's centre is taken from 10 eV below the Fermi level to 5 eV above. The dipole is the whole cell's, and is positive where its positive end is on top.", "in_order": [{"state": "the surface before the step", "is": "a minimum", "energy_eV": 0.0, "lengths_Å": {"Nb65–Br71": 5.0, "Nb57–Br71": 2.69, "Nb58–Br71": 2.67, "Nb62–Br71": 2.79}, "bonded_neighbours_Å": {"Nb57": "Br71 2.69, Br69 2.71, 10 Nb at 2.72 to 3.38", "Nb58": "Br71 2.67, Br73 3.10, 10 Nb at 2.81 to 3.37", "Nb62": "Br70 2.77, Br71 2.79, Br72 3.02, 10 Nb at 2.81 to 3.42", "Nb65": "Nb56 2.61, Nb52 2.64, Nb53 2.75, Nb49 3.52, Br66 2.72, Br67 2.78, Br68 2.80, Br69 2.92", "Br71": "Nb58 2.67, Nb57 2.69, Nb62 2.79"}, "bader_charges_e": {"Nb57": 0.28, "Nb58": 0.27, "Nb62": 0.38, "Nb65": 0.59, "Br71": -0.62}, "work_function_eV": 3.77, "d_band_centres_from_the_fermi_level_eV": {"Nb57": 0.48, "Nb58": 0.54, "Nb62": 0.44, "Nb65": 0.31}, "dipole_e_Å": 0.65}, {"state": "the surface after the step", "is": "a minimum", "bonded_neighbours_Å": {"Nb57": "10 Nb at 2.78 to 3.36", "Nb58": "10 Nb at 2.76 to 3.29", "Nb62": "10 Nb at 2.78 to 3.36"}, "bader_charges_e": {"Nb57": -0.11, "Nb58": -0.13, "Nb62": -0.12}, "work_function_eV": 4.33, "dipole_e_Å": 0.26}, {"state": "the leaving gas", "is": "a molecule of NbBr₅", "lengths_Å": {"Nb65–Br71": 2.48}, "bonded_neighbours_Å": {"Nb65": "Br69 2.43, Br66 2.43, Br68 2.43, Br71 2.48, Br67 2.48", "Br71": "Nb65 2.48"}, "bader_charges_e": {"Nb65": 2.13, "Br71": -0.45}, "homo_lumo_gap_eV": {"r²SCAN+rVV10": 2.45}}]}, "structures": {"about": "Positions in Å of the reacting groups and the atoms that hold them, with the vacuum along +z. The minima and saddles are r²SCAN+rVV10's. The slab is periodic in its plane, so two bonded atoms may be printed a cell apart.", "the surface before the step": "Nb49 3.79 5.40 13.12; Nb51 5.72 0.00 13.09; Nb52 4.82 2.64 12.81; Nb53 6.73 5.31 12.85; Nb54 5.63 8.00 13.02; Nb55 8.60 -0.11 13.02; Nb56 7.70 2.60 12.96; Nb57 9.55 5.40 13.08; Nb58 8.53 8.15 12.96; Nb60 10.60 2.66 12.93; Nb62 11.33 8.11 13.14; Nb64 1.87 2.67 12.93; Nb65 6.20 3.53 14.88; Br66 5.58 6.16 15.22; Br67 3.43 3.33 15.11; Br68 7.17 0.93 15.21; Br69 9.11 3.65 15.11; Br71 9.67 7.12 15.15", "the surface after the step": "Nb49 3.74 5.30 12.95; Nb51 1.84 10.67 12.95; Nb52 -6.71 2.73 12.89; Nb53 -4.72 5.36 12.91; Nb54 -5.63 8.13 12.94; Nb55 -2.79 -0.05 12.90; Nb56 -3.74 2.78 12.95; Nb57 -1.93 5.36 12.91; Nb58 -2.84 8.06 12.86; Nb60 -0.98 2.73 12.93; Nb62 0.01 8.10 12.91; Nb64 1.96 2.78 12.95"}, "notes_on_the_results": {"doubts": ["The program warned of the electronic state or energy of the lowest adsorbed product (density in vacuum)."]}, "run_times": ["search for an adatom's site with the learned potential PET-MAD and D3(BJ), 2 runs (73 atoms): 368 to 427 s each on 16 vCPUs (Intel Xeon).", "r²SCAN+rVV10 relaxation, with the learned potential PET-MAD choosing the steps, 10 runs (67 to 73 atoms): 137 to 425 s each on 16 vCPUs (AMD EPYC, Intel Xeon).", "r²SCAN+rVV10 single point, with a search for lower electronic states, 10 runs (67 to 73 atoms): 710 to 1,454 s each on 16 vCPUs (AMD EPYC, Intel Xeon).", "r²SCAN+rVV10 relaxations of a molecule in the DFT code, from several shapes and spins (6 atoms): 130 s on 8 vCPUs (AMD EPYC).", "starts for a second search with the learned potential PET-MAD and D3(BJ), 3 runs (73 atoms): 201 to 416 s each on 8 vCPUs (AMD EPYC, Intel Xeon).", "searches for saddles and their ends with a learned potential, and not DFT, 3 runs (73 atoms): 9 to 24 s each on one shared H100.", "search for the step's paths with the learned potential PET-MAD and D3(BJ), 3 runs (73 atoms): 1,192 to 3,886 s each on 16 vCPUs (AMD EPYC).", "search for the lowest product with the learned potential PET-MAD and D3(BJ) (73 atoms): 99 s on 16 vCPUs (AMD EPYC).", "relaxations with the learned potential PET-MAD and D3(BJ) (67 atoms): 270 s on 8 vCPUs (AMD EPYC).", "r²SCAN+rVV10 relaxation of a molecule in the DFT code, with the learned potential PET-MAD choosing the steps, 2 runs (6 atoms): 36 to 48 s each on 8 vCPUs (Intel Xeon).", "r²SCAN+rVV10 single point of a molecule in the DFT code, with a search for lower electronic states, 2 runs (6 atoms): 64 to 67 s each on 8 vCPUs (Intel Xeon).", "rev-vdW-DF2 single point of a molecule in the DFT code, with a search for lower electronic states (6 atoms): 38 s on 8 vCPUs (AMD EPYC).", "RPBE single point of a molecule in the DFT code, with a search for lower electronic states (6 atoms): 20 s on 8 vCPUs (AMD EPYC).", "rev-vdW-DF2 single point, with a search for lower electronic states, 3 runs (67 to 73 atoms): 400 to 483 s each on 16 vCPUs (AMD EPYC, Intel Xeon).", "RPBE single point, with a search for lower electronic states, 3 runs (67 to 73 atoms): 326 to 533 s each on 16 vCPUs (AMD EPYC, Intel Xeon).", "r²SCAN+rVV10 force constants by finite differences in the DFT code, 2 runs (67 to 73 atoms): 627 to 1,747 s each on 16 vCPUs (Intel Xeon).", "r²SCAN+rVV10 force constants by finite differences in the DFT code (6 atoms): 202 s on 8 vCPUs (AMD EPYC).", "r²SCAN+rVV10 search for saddles and their ends in the DFT code, with the learned potential PET-MAD choosing the steps (73 atoms): 1,889 s on 16 vCPUs (AMD EPYC)."]}